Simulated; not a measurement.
{"formula": "CaLa2InC", "space_group": "P4/mmm", "property": "Bader charges", "method": {"name": "r²SCAN, with Bader's analysis of the density", "program": "our DFT code", "known_error": "In our tests on over 100 crystals, our DFT code's and VASP's mean charges of an element differed by 0.01 e in the median, and by about 0.3 e at most, in perchlorates, where our DFT code's match a calculation with all the electrons."}, "notes": ["A Bader charge is not an oxidation state: in a salt it's usually smaller, and in an alloy it also counts how the atoms share the space.", "Our own script averages the atoms' charges, and gives any maximum of the density on a bond between two like atoms of a non-metal or metalloid to those atoms.", "Electrons between the atoms, as in an electride, count as an atom's unless the density has a maximum there."], "values": {"mean_charges_e": {"Ca": 1.33, "La": 1.33, "In": -1.98, "C": -2.0}, "mean_basin_volumes_Å3": {"Ca": 15.5, "La": 26.0, "In": 50.9, "C": 20.1}}, "structure": {"cell": {"a": 5.201, "c": 5.122}, "sites": [["Ca", "1a", 0, 0, 0], ["La", "2e", 0, 0.5, 0.5], ["In", "1c", 0.5, 0.5, 0], ["C", "1b", 0, 0, 0.5]], "relaxed_in": "r²SCAN", "starting_structure": "a calculated one from the Alexandria database"}, "ground_state": {"method": "r²SCAN", "program": "our DFT code", "energy_above_hull_meV_per_atom": 89, "magnetic_order": "none"}, "run_times": {"this_property": ["Our DFT code, r²SCAN single point with Bader charges (5 atoms, 640 k-points): 29 s on 4 vCPUs (Intel Xeon)."]}}